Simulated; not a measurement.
{"material": "amorphous La₂Hf₂O₇", "defect": "Mg in place of La", "method": "These results are calculated by density functional theory, in the hybrid HSE06 unless a key names another functional. The film is modelled by 6 periodic cells, with no surface, which were chosen from 8 for a low energy and a wide gap. First the learned potential PET-MAD-S 1.6 quenched them from the melt at about 80 K/ps, with springs to keep hot anions from pairing. r²SCAN then aged each by keeping whichever of over 100 local disturbances lowered it, and r²SCAN+rVV10 relaxed it to zero stress. Plain r²SCAN then relaxed its atoms once more. Each site is a random La atom of a cell. The film only relaxes about the defect, and isn't melted or annealed with it, so an impurity that was there during growth may be bonded otherwise. Our plane-wave PAW DFT code relaxed each charge at fixed volume and spin, first in r²SCAN (500 eV) from distorted starts and from the neighbouring charges' structures, and then in HSE06 (450 eV) from the best of those, at Γ. Spin–orbit coupling and zero-point motion are left out. Charged cells have Kumagai and Oba's correction, and vertical levels that of Gake et al., both in our own code, with the film's dielectric constants from perturbation theory in r²SCAN, at Γ in one to three of its cells.", "known_error": "In our tests, mostly on vacancies, H and main-group guests in oxides and nitrides, a site's thermodynamic level in HSE06 moved by 0.05 eV in VASP at the same structures (root mean square), by 0.2 in a cell four times as large, and by 0.2 with 60% more starts, which moved a mean of six sites by 0.1. Most hardly moved, and a few by 1 eV or more. Those starts moved HSE06's vertical levels by 0.4 eV, and formation energies in both HSE06 and r²SCAN by 0.2, apart from two sites in Si₃N₄. Where we compared them, HSE06's gaps of such cells lay from about 1.5 eV under measured ones (SiO₂ and AlN) to about 1 over (Nb₂O₅), so whether a level near an edge is in a real film's gap isn't settled.", "check_against_measurements": "In HSE06, eleven vertical levels in amorphous oxides were 0.9 eV from measured absorption, photoemission and detrapping energies (root mean square), which misses our bar of 0.6, though an absorption also has the attraction that these leave out. The error in a change was 1.2 eV, against 2.1 for predicting none. HSE06's thermodynamic levels in two silicate glasses failed against redox potentials in melts: under 80% of pairs were in order, and changes were worse than predicting none. A melt compensates each charge and these cells don't, and the errors follow the defect's charge, by about 1 eV for each unit.", "definitions": "A level is the Fermi level at which two relaxed charges are equal in energy, whatever barrier lies between them. A vertical level keeps the atoms of its first charge, and has no attraction between electron and hole. Each method's edges are its own highest filled and lowest empty levels of the same cell with nothing added. They can be tail states, and they and the film's own traps can lie on the miscoordinated atoms that a fast quench leaves. U is the level at which a charge gains an electron less that at which it loses one. It is given only at sites where every carrier is on or beside the defect, and the spin on the Mg changes in both steps with no bond between anions made or broken, so its mean needn't be the difference of the mean levels. A carrier counts as spread if under about half of it lies in a sphere of 15 atoms' volume. So small a cell can't hold a shallow, hydrogen-like state. A state with no unpaired electron is spin-restricted. Each method has its own state of each charge, which is the lowest that it found, except that one with a spread carrier has to be 0.7 eV lower to count, and one with a carrier trapped elsewhere 0.5 eV. Charges that weren't tried can be lower, as the film itself can trap further carriers. A bond is any contact within 0.45 Å of the covalent radii's sum that no third atom bridges at over 80°. Formation energies have the Fermi level at the method's own valence edge, and exchange atoms with hcp Mg and double hcp La. They leave out what the glass itself gained, where undoing the defect shows a gain. If the Mg held all the change, its formal valence would be the charge plus 3. An atom's spin or share is that in its Voronoi cell.", "charges_tried": ["0", "−1"], "site": "6 of 6", "place_angstrom": [3.52, 3.91, 7.59], "bonds_of_the_La_that_was_there_in_r2scan": "O at 2.29, O at 2.35, O at 2.43, O at 2.52, O at 2.53, O at 2.60 Å", "the_host_cells_atoms_by_number_of_bonds_in_r2scan": {"Hf": {"5": 4, "6": 14, "7": 2}, "La": {"6": 4, "7": 9, "8": 5, "9": 2}, "O": {"2": 1, "3": 21, "4": 42, "5": 6}}, "structure_before_relaxing_made_from_the_r2scan_host": {"lattice_angstrom": [[11.973, 0.012, -0.016], [0.012, 11.508, 0.212], [-0.016, 0.212, 11.864]], "positions_angstrom": {"Hf1": [10.9, 8.78, 0.99], "Hf2": [3.92, 0.86, 1.84], "Hf3": [9.45, 5.46, 1.8], "Hf4": [9.27, 10.2, 3.89], "Hf5": [8.65, 1.18, 5.83], "Hf6": [4.25, 6.59, 11.87], "Hf7": [7.17, 8.14, 1.82], "Hf8": [6.09, 4.37, 1.38], "Hf9": [9.15, 7.22, 5.05], "Hf10": [11.03, 8.84, 9.64], "Hf11": [0.16, 7.12, 3.67], "Hf12": [0.61, 10.91, 2.6], "Hf13": [4.72, 2.57, 11.09], "Hf14": [8.32, 10.14, 11.08], "Hf15": [2.32, 0.95, 8.49], "Hf16": [7.51, 0.7, 1.78], "Hf17": [5.43, 7.11, 8.13], "Hf18": [0.5, 5.85, 0.44], "Hf19": [10.63, 4.83, 9.7], "Hf20": [2.55, 6.43, 5.72], "La21": [7.87, 6.75, 10.68], "La22": [8.17, 9.4, 7.57], "La23": [10.73, 2.1, 3.0], "La24": [4.81, 10.02, 10.86], "La25": [6.11, 0.85, 8.06], "La26": [2.03, 1.14, 5.18], "La27": [2.38, 4.13, 2.82], "La28": [5.77, 9.95, 4.69], "La29": [3.11, 8.36, 2.64], "La30": [7.88, 4.62, 7.47], "La31": [3.19, 9.53, 7.08], "La32": [0.95, 2.59, 11.42], "La33": [10.92, 1.36, 8.3], "La34": [1.48, 6.65, 9.14], "La35": [11.65, 9.63, 6.37], "La36": [8.36, 2.73, 11.12], "La37": [5.54, 2.18, 4.71], "La38": [11.76, 4.17, 5.85], "La39": [5.72, 6.07, 4.36], "O40": [1.28, 5.56, 4.44], "O41": [7.33, 2.75, 6.08], "O42": [3.36, 7.13, 7.6], "O43": [3.71, 10.76, 5.29], "O44": [0.57, 4.78, 10.4], "O45": [0.65, 4.05, 1.26], "O46": [6.18, 4.0, 3.33], "O47": [9.81, 8.0, 6.74], "O48": [10.39, 4.13, 7.82], "O49": [10.37, 5.54, 11.78], "O50": [1.6, 6.52, 2.13], "O51": [5.59, 8.24, 2.98], "O52": [10.62, 2.73, 10.26], "O53": [3.95, 7.62, 4.88], "O54": [0.37, 1.1, 1.44], "O55": [0.27, 11.3, 4.45], "O56": [4.21, 1.91, 6.73], "O57": [7.97, 4.56, 0.73], "O58": [7.68, 6.02, 5.65], "O59": [5.67, 0.47, 2.84], "O60": [3.89, 11.07, 8.88], "O61": [7.95, 8.91, 4.85], "O62": [5.5, 5.18, 7.59], "O63": [4.57, 0.56, 11.78], "O64": [6.98, 10.54, 9.57], "O65": [6.76, 0.09, 5.89], "O66": [8.96, 8.67, 9.75], "O67": [10.04, 4.19, 3.05], "O68": [8.24, 6.74, 2.93], "O69": [0.88, 0.83, 9.75], "O70": [9.0, 8.17, 0.66], "O71": [8.63, 1.03, 7.84], "O72": [10.56, 8.61, 4.11], "O73": [3.9, 8.3, 0.52], "O74": [3.51, 2.04, 3.46], "O75": [5.0, 4.6, 11.41], "O76": [1.57, 5.28, 7.17], "O77": [6.25, 2.41, 9.78], "O78": [0.03, 8.04, 11.41], "O79": [7.87, 0.39, 11.73], "O80": [1.45, 2.37, 7.29], "O81": [3.27, 2.47, 9.64], "O82": [7.38, 6.99, 8.41], "O83": [0.79, 8.71, 8.48], "O84": [0.81, 2.84, 4.17], "O85": [2.38, 6.3, 11.37], "O86": [0.66, 8.92, 2.25], "O87": [4.34, 5.53, 1.93], "O88": [7.73, 10.12, 2.48], "O89": [8.55, 4.74, 9.77], "O90": [3.21, 2.45, 0.76], "O91": [10.98, 6.78, 9.23], "O92": [10.46, 10.18, 11.24], "O93": [8.55, 0.73, 3.67], "O94": [9.59, 10.79, 5.82], "O95": [1.53, 11.2, 7.26], "O96": [5.04, 7.38, 10.07], "O97": [10.53, 10.5, 2.21], "O98": [6.37, 6.52, 0.77], "O99": [2.69, 10.86, 2.4], "O100": [8.95, 1.99, 1.43], "O101": [11.03, 6.82, 1.89], "O102": [10.78, 6.1, 4.76], "O103": [10.59, 10.38, 8.38], "O104": [6.18, 2.34, 0.9], "O105": [5.63, 8.85, 7.11], "O106": [10.41, 2.08, 5.74], "O107": [6.72, 9.26, 11.9], "O108": [1.3, 8.08, 5.16], "O109": [3.8, 4.85, 5.26], "Mg110": [3.52, 3.91, 7.59]}}, "gap_in_hse06_ev": 5.37, "gap_in_r2scan_ev": 4.3, "levels": [{"charges": "0/−1", "above_valence_edge_in_hse06_ev": 0.77, "below_conduction_edge_in_hse06_ev": 4.59, "above_valence_edge_in_r2scan_ev": 0.12, "notes_on_hse06": ["Here the spin changes on the atoms beside the Mg, and hardly on the Mg itself."]}], "vertical_levels": [{"from_charge": "0", "to_charge": "−1", "above_valence_edge_in_hse06_ev": 2.67, "below_conduction_edge_in_hse06_ev": 2.69}], "states_in_hse06": [{"charge": "0", "unpaired_electrons": 1, "carriers": "on or beside the defect", "lowest_of_the_charges_tried_at_fermi_levels": "below 0.77 eV", "formation_energy_in_r2scan_ev": 4.5, "bonds_of_the_added_Mg": "O at 2.02, O at 2.04, O at 2.06, O at 2.23, O at 2.30 Å", "atoms_with_most_spin": [{"atom": "O62", "spin": 0.56, "from_the_added_atom_angstrom": 2.1, "bonds": "Mg at 2.06, Hf at 2.12, La at 2.99 Å"}, {"atom": "O109", "spin": 0.43, "from_the_added_atom_angstrom": 2.3, "bonds": "Hf at 2.15, Mg at 2.30, La at 2.60, La at 2.67, La at 3.15 Å"}], "other_minima": [{"uncorrected_energy_over_this_in_hse06_ev": -0.21, "unpaired_electrons": 1, "carriers": "some trapped elsewhere in the film"}, {"uncorrected_energy_over_this_in_hse06_ev": 0.63, "unpaired_electrons": 1}], "unpaired_electrons_tried_in_either_method": [1], "starts": {"HSE06": 3, "r²SCAN": 10}, "largest_force_ev_per_angstrom": 0.017, "relaxed_positions_of_atoms_that_moved_over_0.15_angstrom": {"Hf13": [4.69, 2.69, 10.95], "Hf15": [2.43, 1.1, 8.33], "Hf20": [2.69, 6.32, 5.81], "La22": [8.22, 9.57, 7.52], "La28": [5.9, 10.1, 4.6], "La30": [8.01, 4.48, 7.49], "La37": [5.36, 2.47, 4.76], "La38": [11.9, 4.07, 5.95], "La39": [5.92, 6.17, 4.34], "O40": [1.4, 5.49, 4.53], "O41": [7.17, 2.64, 6.2], "O42": [3.28, 7.29, 7.6], "O43": [3.77, 10.64, 5.16], "O53": [4.02, 7.43, 4.82], "O56": [3.95, 1.95, 6.7], "O62": [5.08, 5.08, 7.33], "O65": [6.85, -0.08, 6.05], "O69": [1.05, 0.95, 9.7], "O76": [1.9, 5.06, 7.27], "O80": [1.14, 2.22, 7.18], "O81": [3.43, 2.68, 9.35], "O82": [7.15, 6.47, 8.5], "O102": [10.87, 6.07, 4.89], "O105": [5.71, 8.7, 7.17], "O106": [10.24, 2.28, 5.54], "O109": [4.04, 4.7, 5.37], "Mg110": [3.49, 3.78, 7.41]}}, {"charge": "−1", "unpaired_electrons": 0, "lowest_of_the_charges_tried_at_fermi_levels": "above 0.77 eV", "formation_energy_in_r2scan_ev": 4.62, "correction_included_in_hse06_ev": 0.27, "bonds_of_the_added_Mg": "O at 2.01, O at 2.03, O at 2.05, O at 2.10 Å", "unpaired_electrons_tried_in_either_method": [0], "starts": {"HSE06": 2, "r²SCAN": 8}, "largest_force_ev_per_angstrom": 0.025, "relaxed_positions_of_atoms_that_moved_over_0.15_angstrom": {"Hf13": [4.7, 2.68, 10.98], "Hf15": [2.42, 1.09, 8.33], "Hf17": [5.34, 6.95, 8.15], "Hf20": [2.73, 6.23, 5.75], "La28": [5.9, 10.16, 4.6], "La37": [5.26, 2.72, 4.82], "La38": [11.88, 4.04, 5.98], "La39": [5.86, 6.25, 4.27], "O40": [1.32, 5.48, 4.55], "O41": [7.1, 2.59, 6.21], "O43": [3.77, 10.67, 5.16], "O46": [6.28, 4.15, 3.3], "O56": [3.9, 2.03, 6.78], "O62": [5.26, 5.01, 7.63], "O65": [6.9, -0.18, 6.15], "O67": [10.04, 4.3, 2.93], "O69": [1.07, 0.94, 9.73], "O71": [8.72, 1.16, 7.87], "O76": [1.99, 4.98, 7.26], "O80": [1.02, 2.15, 7.2], "O81": [3.38, 2.69, 9.42], "O82": [7.29, 6.76, 8.44], "O95": [1.68, 11.14, 7.2], "O105": [5.67, 8.67, 7.12], "O106": [10.19, 2.28, 5.5], "O109": [3.99, 4.78, 5.02], "Mg110": [3.63, 3.83, 7.67]}}]}